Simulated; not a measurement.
{"series": "O atoms through openings in monolayer 1H-MoS₂", "what_changes": "the opening", "about": "These values are gathered from the members' own records, and the series may have further members that aren't given here. A pair of members is compared in the methods that have both. The methods disagree on it if two put it in opposite orders, each by more than any stated margin, and it's otherwise too close to tell if one is within that margin. Signs are counted likewise. A percentage is null where the mean size is within the margin. Agreement between methods doesn't show that they're right.", "quantities": [{"quantity": "the barrier for one neutral atom to pass through, from where it lands on the upper face (0 where it falls into the opening; a low one can hide a deep trap, as it leaves out the energy to get away), in eV", "methods_and_checks": ["Plane-wave PAW DFT in VASP 6.6.1, on a neutral, free-standing sheet. r²SCAN+rVV10 (in TaS₂ and NbS₂, rev-vdW-DF2) relaxed the minima and paths, which the learned potential PET-MAD-S 1.6 proposed, and the other functionals are single points at its structures. Energies are static, with no zero-point terms. This kind missed its only measured barrier: r²SCAN+rVV10 gives 4.2 eV for H through flat graphene, four times the 1.0 eV that one lab infers for it (Sun et al., arXiv:1912.09220), perhaps of another process. H's binding to graphene is within 3% of a value inferred from its lifetime on graphite, and Si's bond in graphene's vacancy within 4% of its imaged length. Six of seven observed sites or moments are right. The exception is H on h-BN, which is seen on B in a thin film, and here rests unbonded. Nothing is checked for the chalcogenides, or for a barrier at a defect. The search can miss a lower path or minimum. Two random cases that were searched again, harder and from another seed, gave the same within 1 meV, which is too few to say how often. The cell's size is still untested for atoms. The other functionals are at the main one's lattice constant, so part of their spread is strain. In graphene and h-BN, RPBE gains about 0.8 eV for each Å by which the sheet's bonds lengthen in all, which can be most of a low barrier, and rev-vdW-DF2 a third of that. "], "members": [{"member": "O in place of one S of the upper face", "note": "In r²SCAN+rVV10 the top lies 0.2 eV over the free atom, so a landed atom leaves the sheet more easily than it passes, unless leaving has as high a barrier, which wasn't calculated. The guest is one of the sheet's own elements, so it can fill an empty site, or change places with one of the sheet's atoms. Only its own passage was searched, and such an exchange may be far easier, so no rate is given.", "r²SCAN+rVV10": 3.55, "HSE06+D3(BJ)": 3.95, "rev-vdW-DF2": 3.22, "RPBE+D3(0)": 3.73}, {"member": "no defect", "r²SCAN+rVV10": 3.46, "HSE06+D3(BJ)": 3.85, "rev-vdW-DF2": 3.12, "RPBE+D3(0)": 3.63}, {"member": "one S vacancy in the upper face", "note": "In r²SCAN+rVV10 the cell's moment is 0 μB at the upper landing and 2 at the top, so the barrier assumes that the spin changes freely on the way. At the top of the path the guest has pulled one of the sheet's atoms from its place.", "r²SCAN+rVV10": 6.38, "HSE06+D3(BJ)": 6.39, "rev-vdW-DF2": 6.18, "RPBE+D3(0)": 6.14}, {"member": "two S vacancies, one in each face and as close as they can be", "note": "In r²SCAN+rVV10 the top lies 5.9 eV under the free atom, so the barrier and any rate are only those of moving between two bound sites, and not of getting free. In r²SCAN+rVV10 the cell's moment is 0 μB at the upper landing and 2 at the top, so the barrier assumes that the spin changes freely on the way. In r²SCAN+rVV10 the opening holds the atom 3.7 eV more tightly than the perfect sheet's face does, so getting away costs more than passing.", "r²SCAN+rVV10": 1.21, "HSE06+D3(BJ)": 0.98, "rev-vdW-DF2": 1.37, "RPBE+D3(0)": 1.37}], "agreement": {"margin": 0.1, "all methods": {"on_each_member's_sign": {"agree": 4, "disagree": 0}, "on_each_pair's_order": {"agree": 5, "disagree": 0, "too_close_to_tell": 1}}, "HSE06+D3(BJ) against r²SCAN+rVV10": {"on_each_member's_sign": {"agree": 4, "disagree": 0}, "on_each_pair's_order": {"agree": 5, "disagree": 0, "too_close_to_tell": 1}, "mean_difference": 0.143, "mean_absolute_difference_as_percent_of_the_mean_size": 7.1, "mean_absolute_difference_in_changes_between_members_as_percent_of_their_mean_size": 14.6}, "rev-vdW-DF2 against r²SCAN+rVV10": {"on_each_member's_sign": {"agree": 4, "disagree": 0}, "on_each_pair's_order": {"agree": 5, "disagree": 0, "too_close_to_tell": 1}, "mean_difference": -0.177, "mean_absolute_difference_as_percent_of_the_mean_size": 7.1, "mean_absolute_difference_in_changes_between_members_as_percent_of_their_mean_size": 10.4}, "RPBE+D3(0) against r²SCAN+rVV10": {"on_each_member's_sign": {"agree": 4, "disagree": 0}, "on_each_pair's_order": {"agree": 5, "disagree": 0, "too_close_to_tell": 1}, "mean_difference": 0.0675, "mean_absolute_difference_as_percent_of_the_mean_size": 5.1, "mean_absolute_difference_in_changes_between_members_as_percent_of_their_mean_size": 8.1}}}, {"quantity": "the atom's binding energy in the deepest minimum that was found at the opening with the sheet's atoms in their places, from the free atom (positive where it binds), in eV", "methods_and_checks": ["Plane-wave PAW DFT in VASP 6.6.1, on a neutral, free-standing sheet. r²SCAN+rVV10 (in TaS₂ and NbS₂, rev-vdW-DF2) relaxed the minima and paths, which the learned potential PET-MAD-S 1.6 proposed, and the other functionals are single points at its structures. Energies are static, with no zero-point terms. This kind missed its only measured barrier: r²SCAN+rVV10 gives 4.2 eV for H through flat graphene, four times the 1.0 eV that one lab infers for it (Sun et al., arXiv:1912.09220), perhaps of another process. H's binding to graphene is within 3% of a value inferred from its lifetime on graphite, and Si's bond in graphene's vacancy within 4% of its imaged length. Six of seven observed sites or moments are right. The exception is H on h-BN, which is seen on B in a thin film, and here rests unbonded. Nothing is checked for the chalcogenides, or for a barrier at a defect. The search can miss a lower path or minimum. Two random cases that were searched again, harder and from another seed, gave the same within 1 meV, which is too few to say how often. The cell's size is still untested for atoms. The other functionals are at the main one's lattice constant, so part of their spread is strain. In graphene and h-BN, RPBE gains about 0.8 eV for each Å by which the sheet's bonds lengthen in all, which can be most of a low barrier, and rev-vdW-DF2 a third of that. "], "members": [{"member": "O in place of one S of the upper face", "r²SCAN+rVV10": 3.4, "HSE06+D3(BJ)": 3.22, "rev-vdW-DF2": 3.64, "RPBE+D3(0)": 3.42}, {"member": "no defect", "r²SCAN+rVV10": 3.38, "HSE06+D3(BJ)": 3.2, "rev-vdW-DF2": 3.62, "RPBE+D3(0)": 3.41}, {"member": "one S vacancy in the upper face", "note": "At the top of the path the guest has pulled one of the sheet's atoms from its place.", "r²SCAN+rVV10": 7.11, "HSE06+D3(BJ)": 6.82, "rev-vdW-DF2": 7.29, "RPBE+D3(0)": 6.7}, {"member": "two S vacancies, one in each face and as close as they can be", "r²SCAN+rVV10": 7.1, "HSE06+D3(BJ)": 6.88, "rev-vdW-DF2": 7.31, "RPBE+D3(0)": 6.71}], "agreement": {"margin": 0.1, "all methods": {"on_each_member's_sign": {"agree": 4, "disagree": 0}, "on_each_pair's_order": {"agree": 4, "disagree": 0, "too_close_to_tell": 2}}, "HSE06+D3(BJ) against r²SCAN+rVV10": {"on_each_member's_sign": {"agree": 4, "disagree": 0}, "on_each_pair's_order": {"agree": 4, "disagree": 0, "too_close_to_tell": 2}, "mean_difference": -0.217, "mean_absolute_difference_as_percent_of_the_mean_size": 4.1, "mean_absolute_difference_in_changes_between_members_as_percent_of_their_mean_size": 2.5}, "rev-vdW-DF2 against r²SCAN+rVV10": {"on_each_member's_sign": {"agree": 4, "disagree": 0}, "on_each_pair's_order": {"agree": 4, "disagree": 0, "too_close_to_tell": 2}, "mean_difference": 0.218, "mean_absolute_difference_as_percent_of_the_mean_size": 4.1, "mean_absolute_difference_in_changes_between_members_as_percent_of_their_mean_size": 1.4}, "RPBE+D3(0) against r²SCAN+rVV10": {"on_each_member's_sign": {"agree": 4, "disagree": 0}, "on_each_pair's_order": {"agree": 4, "disagree": 0, "too_close_to_tell": 2}, "mean_difference": -0.187, "mean_absolute_difference_as_percent_of_the_mean_size": 4.0, "mean_absolute_difference_in_changes_between_members_as_percent_of_their_mean_size": 11.6}}}]}